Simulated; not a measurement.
{"formula": "RbTeS3", "space_group": "P-1", "property": "effective masses", "method": {"name": "r²SCAN+rVV10 without spin–orbit coupling or phonons, as the bare bands' conductivity masses, averaged over each edge's carriers at 300 K", "program": "The DFT code and BoltzTraP2 26.3.1", "known_error": "We have no test on bands as narrow as its holes', whose masses depend strongly on the functional, and whose real carriers often hop as small polarons, while in our tests the electrons' masses of 12 semiconductors were 8% off HSE06's."}, "notes": ["A carrier's mass is the harmonic mean over directions.", "The distance to the next band is the least at one k-point, among the states within 0.1 eV of the edge.", "Spin–orbit coupling on its heavy atoms can change the masses markedly.", "Coordinates of k are in the reciprocal axes of the conventional cell.", "The remaining notes are on the crystal's structure and ground state.", "The gap in r²SCAN+rVV10 is typically 20 to 30% too narrow, by our tests."], "caution": "Some of these results are doubtful; see the notes after them.", "structure": {"cell": {"a": 6.636, "b": 6.312, "c": 8.403, "alpha": 69.32, "beta": 69.66, "gamma": 65.97}, "sites": [["Rb", "2i", 0.0111, 0.3089, 0.3464], ["Te", "2i", 0.2988, -0.0115, 0.8771], ["S", "2i", 0.0654, 0.8472, 0.2037], ["S", "2i", 0.3228, 0.3174, 0.9247], ["S", "2i", 0.4944, 0.139, 0.5434]], "relaxed_in": "r²SCAN+rVV10", "starting_structure": "a calculated one from the Alexandria database"}, "values": {"electron_mass_mₑ": 0.59, "electron_masses_by_direction_mₑ": {"at 6° from b": 0.32, "at 9° from [10−1]": 0.63, "at 7° from [1−11]": 2.7}, "electron_density_of_states_mass_mₑ": 1.2, "effective_density_of_conduction_states_at_300_K_per_cm3": 3.3e+19, "conduction_bottom_at": "near k = (0.56, 0.52, 0.2)", "distance_to_the_next_conduction_band_eV": 0.28, "hole_mass_mₑ": 3.6, "hole_masses_by_direction_mₑ": {"at 5° from [10−1]": 1.6, "at 25° from [1−11]": 6.4, "at 17° from [111]": 16}, "hole_density_of_states_mass_mₑ": 7.3, "effective_density_of_valence_states_at_300_K_per_cm3": 4.9e+20, "valence_top_at": "near k = (0.1, 0.09, −0.36)", "distance_to_the_next_valence_band_eV": 0.13}, "ground_state": {"method": "r²SCAN+rVV10", "program": "dft", "energy_above_hull_meV_per_atom": 6, "magnetic_order": "none"}, "notes_on_the_results": {"notes": ["HSE06 puts the valence top at zone-boundary point k = (0.5, 0.5, 0), so the holes' masses may differ from these.", "The remaining notes are on the crystal's structure and ground state.", "The crystal lies 6 meV per atom above another structure of this formula, one built by analogy in space group P2_1/c."]}, "run_times": {"this_property": ["r²SCAN+rVV10 single point with band energies, 5 runs (10 atoms, 48 k-points): from 7 s (bands at 106 k-points) to 15 s (bands at 320 k-points) on 16 vCPUs, summing to 50 s.", "r²SCAN+rVV10 single point with band energies (10 atoms, 48 k-points, bands at 2 k-points): 9 s on 4 vCPUs (AMD EPYC).", "BoltzTraP2, band interpolation and Boltzmann transport (10 atoms, 5 bands, 611 irreducible k-points): 7 s on 4 vCPUs (Intel Xeon).", "Together these used 14 vCPU-minutes."]}}